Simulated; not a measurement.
{"formula": "AgInSe2", "space_group": "P3m1", "property": "orbital make-up of the electronic states", "method": {"name": "r²SCAN+rVV10, with Löwdin's projections of the states", "program": "our DFT code", "known_error": "In our tests on 61 crystals, our DFT code and VASP agreed within 0.05 eV on a centre and 1 point on a share nine times in ten, but another choice of orbitals often changes a share by 10 to 60% of itself, and typically moves a centre by 0.1 eV, or by 0.3 for an early metal's d and 0.7 for a metal's p."}, "notes": ["Our DFT code projects the states on free atoms' orbitals, made orthogonal by Löwdin's method, and our own script averages over energy, so counts and shares are approximate.", "A shell's centre is the mean energy of the middle 80% of its filled states, over all its element's atoms, and its marks are the means around their 10% and 90% points. Its count includes its share of the bonds, so a formally empty shell has one too.", "Energies are from the Fermi level, and states are counted down to −12 eV, or −17 for In 5s, In 5p and Se 4p. A shell may have gaps between its marks, so its centre is a mean and needn't be a level. Weight in a distant band can pull a mark far out, and the centre too.", "Densities of states are of both spins, and are converged to about 5%, except beside narrow peaks and in dips. Those at the Fermi level are averaged over about 0.1 eV, so beside a steep edge they take in its tail.", "The rest of the states lies in shells that aren't named, such as most elements' outer s, or in no orbital, as between the atoms. Most metals' empty p shells aren't projected on, so their neighbours' counts and shares take in part of that weight.", "These states are calculated without spin–orbit coupling, which would split In 5p and Se 4p.", "The remaining notes are on the crystal's structure and ground state.", "r²SCAN+rVV10 puts Cu's and Ag's filled d levels too high, so such a compound's gap is typically 0.6 to 1.1 eV too narrow, and can close."], "structure": {"cell": {"a": 4.288, "c": 7.001}, "sites": [["Ag", "1a", 0, 0, 0], ["In", "1b", "1/3", "2/3", 0.4533], ["Se", "1a", 0, 0, 0.6114], ["Se", "1b", "1/3", "2/3", 0.0952]], "relaxed_in": "r²SCAN+rVV10", "starting_structure": "a calculated one from the Alexandria database"}, "values": {"filled_shells": {"Ag 4d": {"electrons_per_atom": 9.8, "centre_eV": -3.84, "lower_mark_eV": -4.9, "upper_mark_eV": -1.9}, "In 5s": {"electrons_per_atom": 1.1, "centre_eV": -6.89, "lower_mark_eV": -12.4, "upper_mark_eV": -3.8}, "In 5p": {"electrons_per_atom": 1.5, "centre_eV": null, "lower_mark_eV": null, "upper_mark_eV": -2.4}, "Se 4p": {"electrons_per_atom": 4.6, "centre_eV": -3.65, "lower_mark_eV": -6.0, "upper_mark_eV": -1.2}}, "states_at_the_fermi_level_per_eV_per_atom": 0.18, "mean_states_per_eV_per_atom_in_ranges_from_the_fermi_level": {"−1.5 to 0 eV": 0.33, "−0.3 to 0 eV": 0.19, "0 to 0.3 eV": 0.1, "0 to 1.5 eV": 0.27}, "shares_at_the_fermi_level_percent": {"Se 4p": 61, "Ag 4d": 22, "In 5s": 7, "In 5p": 5, "the rest": 4}, "states_at_the_fermi_level_per_eV_per_atom_of_its_element": {"Ag 4d": 0.16, "In 5s": 0.052, "In 5p": 0.04, "Se 4p": 0.22}}, "ground_state": {"method": "r²SCAN+rVV10", "program": "our DFT code", "energy_above_hull_meV_per_atom": 94, "magnetic_order": "none"}, "notes_on_the_results": {"notes": ["Part of In 5p lies far down, among the s bands, which pull its lower mark down to −14.0 eV, and can pull its centre too, which comes out at −6.20 eV, so neither is given as a value.", "Within 1.5 eV of the Fermi level the density of states, per eV and atom and averaged over about 0.1 eV, is highest (0.58) at −1.40 eV. Within 1.5 eV of the Fermi level it is lowest (0.078) at +0.25 eV.", "The remaining notes are on the crystal's structure and ground state.", "The crystal lies 94 meV per atom above another structure of this formula, a measured one (COD 1509409) in space group I-42d."]}, "run_times": {"this_property": ["Our DFT code, r²SCAN+rVV10 single point with density of states (4 atoms, 500 k-points, 3,240-point k-mesh for the density of states): 17 s on 16 vCPUs (AMD EPYC)."]}}